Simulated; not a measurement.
{"subject": "Diffusion of one Cu adatom on Cu(100) with Zr in a quarter of its top layer", "series": ["Adatoms on Cu(100) with Zr in a quarter of its top layer, in which the adatom changes", "Cu adatoms on Cu(100), with a solute in a quarter of its top layer, in which the solute changes"], "substrate": "The cell has Cu₇₆Zr₄ and one adatom, in 10.07 × 10.07 Å at 90°, and is 22.6 Å high. It was cut from the fcc crystal (a = 3.561 Å in r²SCAN+rVV10), with close-packed rows along x, and its lowest 32 atoms are held. The added element's arrangement is a chosen model, p(2×2), and wasn't compared with others, such as mixed, clustered or misfitted ones. The clean slab was relaxed in each semilocal method, also from one random shake, which found nothing lower by over 0.02 eV. The lowest site's slab was also relaxed without its adatom. It ended under that clean slab, by 0.25 eV in r²SCAN+rVV10 (with atoms moved by up to 1.4 Å), 0.33 eV in PBEsol (with atoms moved by up to 1.4 Å) and 0.42 eV in RPBE (with atoms moved by up to 1.4 Å). So there adsorption energies count from that reconstructed layer, which this cell's size may select, and whose arrangement the site may or may not share. The clean surface's other values, the changes from it and the names of places are of the first structure. No other reconstruction was tried, whatever the real face does.", "method": {"r²SCAN+rVV10": "Plane-wave PAW in the DFT code, with a cutoff of 450 eV (the middle of a smooth one), 3 × 3 k-points centred on Γ, Gaussian smearing of 0.15 eV extrapolated to zero, and a dipole correction. Sites and saddles were run without spin, unless a test of each found a lower magnetic state. Each site and saddle is converged to 0.03 eV/Å on DFT's own forces, and each saddle's DFT curvature along its path is negative or nearly zero, unless a doubt says otherwise. Forces had an SCF tolerance of 1e-6 eV an atom, which is looser than the default. Each energy had the default, and the program's search for lower electronic states.", "PBEsol": "Converged in the same way at its own lattice constant (+0.1%), with a cutoff of 420 eV. Its points began at r²SCAN+rVV10's, and it had no search of its own for other sites or paths.", "RPBE": "Converged in the same way at its own lattice constant (+3.2%), with a cutoff of 420 eV. r²SCAN+rVV10's points didn't give its barriers, so it had a search of its own, from those paths.", "search": "The learned potential PET-MAD-S v1.6.0 and then PET-OMat-S v1.0.0, corrected to this case's 94 r²SCAN+rVV10 points, proposed the structures. From 9 unlike places it found 6 sites and traced 43 paths between sites, and 29 exchanges with one surface atom, of which DFT followed the lowest if it came within about 0.6 eV of the hops. Every energy here is DFT's, but which sites a saddle joins, and the stability of each point in other directions, rest on that corrected potential.", "left_out": "The energies have no zero-point or thermal part, and no spin–orbit coupling. The cell is neutral, and the surface has no defects but those named."}, "known_errors": ["No measurement on a strained, capped, alloyed or partly covered metal was compared. Against 87 measured barriers on flat faces, mostly of metals, r²SCAN+rVV10's median error is 26% (0.08 eV), more often too high than too low, which misses our mark of 20%. Between cases that share an adatom or a substrate and differ by over 0.1 eV, it has the right order in 169 of 186 pairs, with a mean error of 47% of the mean difference. The measurements have errors too, and those of different laboratories sometimes differ severalfold. On the 67 that all three have, the median errors are 25% in r²SCAN+rVV10, 26% in PBEsol and 19% in RPBE.", "Against 26 measured adsorption energies of metal atoms, nearly all on metals, r²SCAN+rVV10's median error is 26% (0.53 eV; always guessing the measured median gives 15%), and it binds too strongly in 21. That misses our mark of 10%.", "A harder search from other starts, begun on another potential, was made for 24 random cases of this sort. It changed none of 31 barriers by over 0.03 eV, and 2 more had a value in only one of the searches. Rearranged structures are only met by chance, and it met one over 0.1 eV below the usual search's lowest in 1 of those cases. In one its lowest site was 1.6 eV (20%) higher.", "In 15 random cases on flat metals, two more layers with a finer k-mesh and more vacuum changed barriers by a mean of 0.01 eV (2% of their mean size) and at most 0.03 eV, and adsorption energies by a mean of 0.04 eV (1% or less of their mean size) and at most 0.14 eV. In 1 case the larger cell gave no barrier. In one more the two cells' lowest sites were unlike structures, 2.8 eV apart.", "In 11 random cases on flat metals, a wider cell changed barriers by a mean of 0.01 eV (3% of their mean size) and at most 0.07 eV, and adsorption energies by a mean of 0.04 eV (1% of their mean size) and at most 0.11 eV. In one more the two cells' lowest sites were unlike structures, 1.1 eV apart."], "meanings": "An adsorption energy is from the clean slab and the free atom, and is negative where the atom binds. A barrier for hopping is the highest saddle on the lowest route that was found from the adatom's lowest site to a copy of it, less that site's energy. A structure counts as rearranged, and not as a site, if an atom of the slab has left its place, or if the adatom lies over 2 Å below where it would touch the slab from above (by covalent radii). In an exchange the adatom takes a surface atom's place, and that atom becomes the adatom. Its barrier also counts from the lowest site.", "doubts": ["Some of these results are doubtful; see the notes after them."], "energies_eV": {"barrier for exchange with a surface atom": {"r²SCAN+rVV10": 0.341, "PBEsol": 0.285}, "adsorption energy": {"r²SCAN+rVV10": -3.742, "PBEsol": -3.683, "RPBE": -2.844}}, "not_found": ["The barrier for hopping in the easiest direction isn't given in RPBE, as RPBE's lowest route slides a whole endless row of the surface, which only so small a cell allows. That route's top lies 0.59 eV above the site.", "The barrier for exchange with a surface atom isn't given in RPBE, as its search missed the leading method's route, whose saddle is lower in it.", "The barrier for hopping in the easiest direction isn't given in r²SCAN+rVV10 and PBEsol, as a structure that it uses has a whole endless row of the surface slid along, which only so small a cell allows."], "agreement_between_methods": ["The adsorption energy spans 0.898 eV among these 3 methods, or 26% of their mean size.", "They agree on the sign of each energy that more than one of them gives."], "rates_per_second": {"about": "At 25, 100, 250 and 400 °C, for crossing one copy of that saddle from the site that its barrier counts from, by transition-state theory with no tunnelling or recrossing. The prefactors haven't been checked against measurements, and an error of 0.1 eV in a barrier changes a rate 49-fold at 25 °C and 5.6-fold at 400 °C.", "exchange with a surface atom": {"prefactor": "6.2e12, 7.8e12, 1.1e13, 1.4e13 (assumed to be kT/h, so these rates may be tenfold off or more)", "r²SCAN+rVV10": "1.1e7, 1.9e8, 5.7e9, 3.9e10", "PBEsol": "9.5e7, 1.1e9, 2.0e10, 1.0e11", "fastest_over_slowest": "8.8, 5.7, 3.5, 2.6"}}, "routes_in_r²SCAN+rVV10": {"barrier for exchange with a surface atom": "On the corrected potential the Cu atom that is pushed out ends 2.6 Å from where the adatom was."}, "sites_and_saddles_in_r²SCAN+rVV10": {"lowest site": {"nearest_neighbours_A": "1 Cu at 2.31, 1 Cu at 2.38, 1 Cu at 2.39, 1 Zr at 2.96, 1 Zr at 2.97", "height_over_the_clean_slab's_outermost_atom_A": 1.27, "most_displaced_atom_of_the_slab": "Cu, by 1.36 Å, with its neighbours 1 Cu at 2.43, 1 Cu at 2.47, 1 Cu at 2.48, 1 Cu at 2.56, 1 Cu at 2.66, 1 Cu at 2.70, 1 Zr at 2.74, 1 Zr at 2.76 Å", "adatom's_Bader_charge_e": -0.31, "adatom's_Hirshfeld_moment_muB": 0.0, "atoms_around_the_adatom_A": "Cu 0.00 0.00 0.00; Cu 0.01 1.33 -1.89; Cu 1.27 -1.44 -1.42; Cu -1.26 -1.44 -1.42; Zr -2.48 1.02 -1.26; Zr 2.49 1.02 -1.26; Cu -1.25 -0.06 -3.54; Cu 1.28 -0.06 -3.54; Cu 0.01 -3.68 -1.86; Cu 0.03 3.83 -1.72"}, "saddle of the hop, whose barrier isn't given": {"energy_over_the_lowest_site_eV": 0.651, "nearest_neighbours_A": "1 Cu at 2.24, 2 Zr at 2.91", "height_over_the_clean_slab's_outermost_atom_A": 1.48, "most_displaced_atom_of_the_slab": "Cu, by 1.36 Å, with its neighbours 1 Cu at 2.45, 1 Cu at 2.50, 1 Cu at 2.51, 1 Cu at 2.59, 1 Cu at 2.70, 1 Cu at 2.71, 2 Zr at 2.73 Å", "adatom's_Bader_charge_e": -0.32, "adatom's_Hirshfeld_moment_muB": 0.0, "adatom's_rough_share_of_the_motion_along_the_path": 0.92, "atoms_around_the_adatom_A": "Cu 0.00 0.00 0.00; Cu 0.00 0.22 -2.23; Zr 2.49 0.15 -1.48; Zr -2.50 0.15 -1.49; Cu 0.02 -2.39 -1.87; Cu -1.22 2.57 -1.63; Cu 1.23 2.57 -1.63; Cu -2.50 -2.47 -2.02; Cu 2.54 -2.47 -2.02; Cu -1.27 -1.19 -3.74; Cu 1.29 -1.19 -3.74"}, "saddle of the exchange": {"energy_over_the_lowest_site_eV": 0.341, "nearest_neighbours_A": "1 Cu at 2.18, 1 Cu at 2.22, 2 Cu at 2.63, 2 Cu at 2.65, 1 Zr at 2.91, 1 Zr at 2.92", "height_over_the_clean_slab's_outermost_atom_A": 0.13, "most_displaced_atom_of_the_slab": "Cu, by 1.45 Å, with its neighbours 1 Cu at 2.36, 1 Cu at 2.37, 1 Cu at 2.43, 2 Cu at 2.49, 2 Zr at 2.67 Å", "adatom's_Bader_charge_e": -0.29, "adatom's_Hirshfeld_moment_muB": 0.0, "adatom's_rough_share_of_the_motion_along_the_path": 0.46, "atoms_around_the_adatom_A": "Cu 0.00 0.00 0.00; Cu -2.18 0.01 0.00; Cu 2.10 0.01 -0.73; Cu -1.09 -2.32 -0.57; Cu -1.09 2.33 -0.57; Cu 0.22 -1.22 -2.34; Cu 0.22 1.23 -2.34; Zr 1.50 -2.48 -0.15; Zr 1.50 2.50 -0.15; Cu -2.40 -1.22 -2.34; Cu -2.40 1.23 -2.34; Cu 2.71 -1.32 -2.55; Cu 2.71 1.33 -2.55"}, "other site 1": {"energy_over_the_lowest_site_eV": 0.013, "nearest_neighbours_A": "1 Cu at 2.32, 1 Cu at 2.38, 1 Cu at 2.44, 1 Zr at 2.64", "height_over_the_clean_slab's_outermost_atom_A": 1.07, "most_displaced_atom_of_the_slab": "Cu, by 1.26 Å, with its neighbours 1 Cu at 2.43, 2 Cu at 2.48, 1 Cu at 2.57, 1 Cu at 2.68, 1 Cu at 2.74, 2 Zr at 2.75 Å", "adatom's_Bader_charge_e": -0.29, "adatom's_Hirshfeld_moment_muB": 0.0, "atoms_around_the_adatom_A": "Cu 0.00 0.00 0.00; Cu 1.44 -1.02 -1.51; Cu -1.62 -0.73 -1.59; Cu 1.12 1.55 -1.52; Zr -1.55 1.84 -1.08; Cu -0.14 0.42 -3.29; Zr -1.45 -3.22 -1.08; Cu -0.11 -2.07 -3.27; Cu 1.16 -3.47 -1.61; Cu 2.44 0.43 -3.31; Cu -3.93 0.52 -1.27"}, "other site 2": {"energy_over_the_lowest_site_eV": 0.077, "nearest_neighbours_A": "1 Cu at 2.31, 2 Cu at 2.38, 1 Zr at 2.98, 1 Zr at 3.00", "height_over_the_clean_slab's_outermost_atom_A": 1.2, "most_displaced_atom_of_the_slab": "Cu, by 1.37 Å, with its neighbours 1 Cu at 2.45, 1 Cu at 2.46, 1 Cu at 2.48, 1 Cu at 2.57, 1 Cu at 2.81, 1 Zr at 2.83, 1 Zr at 2.84, 1 Cu at 2.84 Å", "adatom's_Bader_charge_e": -0.28, "adatom's_Hirshfeld_moment_muB": 0.0, "atoms_around_the_adatom_A": "Cu 0.00 0.00 0.00; Cu 0.01 -1.45 -1.81; Cu 1.27 1.50 -1.33; Cu -1.28 1.50 -1.33; Zr -2.48 -1.12 -1.24; Zr 2.49 -1.12 -1.24; Cu -1.24 0.09 -3.44; Cu 1.27 0.09 -3.44; Cu -1.23 -3.69 -1.38; Cu 1.25 -3.69 -1.38"}, "other site 3": {"energy_over_the_lowest_site_eV": 0.077, "nearest_neighbours_A": "1 Cu at 2.31, 2 Cu at 2.38, 1 Zr at 2.98, 1 Zr at 3.00", "height_over_the_clean_slab's_outermost_atom_A": 1.21, "most_displaced_atom_of_the_slab": "Cu, by 1.39 Å, with its neighbours 1 Cu at 2.45, 1 Cu at 2.46, 1 Cu at 2.48, 1 Cu at 2.57, 1 Cu at 2.81, 1 Zr at 2.83, 1 Cu at 2.84, 1 Zr at 2.85 Å", "adatom's_Bader_charge_e": -0.28, "adatom's_Hirshfeld_moment_muB": 0.0, "atoms_around_the_adatom_A": "Cu 0.00 0.00 0.00; Cu 0.02 1.44 -1.81; Cu 1.27 -1.50 -1.33; Cu -1.28 -1.50 -1.33; Zr -2.47 1.11 -1.24; Zr 2.50 1.11 -1.24; Cu -1.23 -0.09 -3.44; Cu 1.28 -0.09 -3.44; Cu -1.23 3.68 -1.38; Cu 1.25 3.68 -1.38"}}, "in_the_other_searches": {"RPBE": {"lowest site": {"nearest_neighbours_A": "1 Cu at 2.42, 1 Cu at 2.46, 1 Cu at 2.52, 1 Zr at 2.70", "size_of_the_adatom's_moment_muB": 0.0}, "saddle of the easiest hop": {"place": "0.2 Å from a bridge", "nearest_neighbours_A": "1 Cu at 2.36, 1 Cu at 2.42, 1 Zr at 3.07, 1 Zr at 3.08", "size_of_the_adatom's_moment_muB": 0.0}}}, "clean_surface": {"work_function_eV": {"r²SCAN+rVV10": 3.65, "PBEsol": 3.7, "RPBE": 3.53}, "top_layer's_d_band_centre_from_the_Fermi_level_eV": {"r²SCAN+rVV10": {"Cu": -2.87, "Zr": 0.55}}}, "free_atom": {"moment_muB": {"r²SCAN+rVV10": 1.0, "PBEsol": 1.0, "RPBE": 1.0}}, "notes_on_the_results": {"doubts": ["The search met a structure in which the atom has gone beneath the surface, or displaced or reacted with its atoms, and which is 0.03 eV lower in RPBE. So any barriers are those of a metastable adatom, and the barrier to that structure, which wasn't calculated, may be lower."]}, "run_times": ["r²SCAN+rVV10 relaxation of a bulk metal in the DFT code (1 atoms): 8 s on 8 vCPUs (AMD EPYC).", "r²SCAN+rVV10 relaxation of a clean slab (80 atoms): 430 s on 16 vCPUs (AMD EPYC).", "search for sites and paths on the learned potential PET-MAD-S v1.6.0 (81 atoms): 449 s on 8 vCPUs (AMD EPYC).", "r²SCAN+rVV10 single points that steer the search in the DFT code, 11 runs (81 atoms): 36 to 248 s each on 16 vCPUs (AMD EPYC, Intel Xeon).", "search for sites and paths on the learned potential PET-OMat-S v1.0.0, corrected to the DFT points so far, 20 runs (81 atoms): 398 to 1,964 s each on 8 vCPUs (AMD EPYC, Intel Xeon).", "r²SCAN+rVV10 points that settle a minimum, and its search for lower states, in the DFT code, 5 runs (81 atoms): 529 to 915 s each on 16 vCPUs (AMD EPYC, Intel Xeon).", "r²SCAN+rVV10 points that settle a saddle, and its search for lower states, in the DFT code, 5 runs (81 atoms): 369 to 1,163 s each on 16 vCPUs (AMD EPYC, Intel Xeon).", "search for sites and paths on the learned potential PET-OMat-S v1.0.0, corrected to the DFT points so far, 13 runs (81 atoms): 427 to 2,278 s each on 16 vCPUs (AMD EPYC, Intel Xeon).", "r²SCAN+rVV10 single point of a clean slab, with the search for lower states, in the DFT code (80 atoms): 449 s on 16 vCPUs (AMD EPYC).", "r²SCAN+rVV10 states of a free atom in the DFT code (1 atoms): 31 s on 8 vCPUs (AMD EPYC).", "r²SCAN+rVV10 single points for the adatom's vibrations in the DFT code, 2 runs (81 atoms): 219 to 293 s each on 16 vCPUs (AMD EPYC, Intel Xeon).", "PBEsol relaxation of a bulk metal in the DFT code (1 atoms): 7 s on 8 vCPUs (AMD EPYC).", "PBEsol relaxation of a clean slab, 2 runs (80 atoms): 44 to 242 s each on 16 vCPUs (AMD EPYC, Intel Xeon).", "PBEsol single point of a clean slab, with the search for lower states, in the DFT code (80 atoms): 271 s on 16 vCPUs (Intel Xeon).", "PBEsol states of a free atom in the DFT code (1 atoms): 11 s on 8 vCPUs (AMD EPYC).", "PBEsol points that settle a saddle, and its search for lower states, in the DFT code, 2 runs (81 atoms): 408 to 562 s each on 16 vCPUs (Intel Xeon).", "PBEsol points that settle a minimum, and its search for lower states, in the DFT code, 3 runs (81 atoms): 251 to 535 s each on 16 vCPUs (AMD EPYC, Intel Xeon).", "RPBE relaxation of a bulk metal in the DFT code (1 atoms): 6 s on 8 vCPUs (AMD EPYC).", "RPBE relaxation of a clean slab, 2 runs (80 atoms): 32 to 380 s each on 16 vCPUs (AMD EPYC).", "RPBE single point of a clean slab, with the search for lower states, in the DFT code (80 atoms): 592 s on 16 vCPUs (Intel Xeon).", "RPBE states of a free atom in the DFT code (1 atoms): 11 s on 8 vCPUs (AMD EPYC).", "RPBE points that settle a saddle, and its search for lower states, in the DFT code, 6 runs (81 atoms): 304 to 806 s each on 16 vCPUs (AMD EPYC, Intel Xeon).", "RPBE points that settle a minimum, and its search for lower states, in the DFT code, 3 runs (81 atoms): 239 to 461 s each on 16 vCPUs (AMD EPYC, Intel Xeon).", "RPBE single points that steer the search in the DFT code, 8 runs (81 atoms): 35 to 154 s each on 16 vCPUs (AMD EPYC, Intel Xeon).", "RPBE points that settle a saddle, and its search for lower states, in the DFT code, 17 runs (81 atoms): 29 to 56 s each on one H100.", "RPBE single points that steer the search in the DFT code, 12 runs (81 atoms): 10 to 22 s each on one H100.", "r²SCAN+rVV10 points that settle a saddle, and its search for lower states, in the DFT code, 8 runs (81 atoms): 39 to 76 s each on one H100.", "r²SCAN+rVV10 single points that steer the search in the DFT code, 3 runs (81 atoms): 12 to 16 s each on one H100.", "PBEsol points that settle a saddle, and its search for lower states, in the DFT code (81 atoms): 50 s on one H100.", "r²SCAN+rVV10 relaxation of a clean slab (80 atoms): 12 s on one H100.", "r²SCAN+rVV10 single point of a clean slab, with the search for lower states, in the DFT code (80 atoms): 32 s on one H100.", "PBEsol relaxation of a clean slab (80 atoms): 11 s on one H100.", "PBEsol single point of a clean slab, with the search for lower states, in the DFT code (80 atoms): 25 s on one H100.", "RPBE relaxation of a clean slab (80 atoms): 11 s on one H100.", "RPBE single point of a clean slab, with the search for lower states, in the DFT code (80 atoms): 21 s on one H100."]}